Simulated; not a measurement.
{"formula": "FeNi3Ge", "space_group": "C2/c", "property": "Bader charges", "method": {"name": "r²SCAN, with Bader's analysis of the density", "program": "our DFT code", "known_error": "In our tests on over 100 crystals, our DFT code's and VASP's mean charges of an element differed by 0.01 e in the median, and by about 0.3 e at most, in perchlorates, where our DFT code's match a calculation with all the electrons."}, "notes": ["A Bader charge is not an oxidation state: in a salt it's usually smaller, and in an alloy it also counts how the atoms share the space.", "Our own script averages the atoms' charges, and gives any maximum of the density on a bond between two like atoms of a non-metal or metalloid to those atoms.", "Electrons between the atoms, as in an electride, count as an atom's unless the density has a maximum there.", "The remaining notes are on the crystal's structure and ground state.", "r²SCAN puts the magnetic metals Cr, Fe and Co too low in energy beside many of their compounds, so one that has been made can seem unstable, most of all where that element is among its competing phases.", "r²SCAN can give a metal moments that are too large, or that the real one lacks, and can choose the wrong order."], "structure": {"cell": {"a": 4.251, "b": 12.976, "c": 4.246, "beta": 103.82}, "sites": [["Fe", "4e", 0, 0.1446, 0.25], ["Ni", "4e", 0, 0.5535, 0.25], ["Ni", "4e", 0, 0.7502, 0.25], ["Ni", "4e", 0, 0.9484, 0.25], ["Ge", "4e", 0, 0.3572, 0.25]], "relaxed_in": "r²SCAN", "starting_structure": "a calculated one from the Alexandria database"}, "values": {"mean_charges_e": {"Fe": 0.5, "Ni": -0.17, "Ge": 0.0}, "mean_basin_volumes_Å3": {"Fe": 10.3, "Ni": 11.1, "Ge": 13.2}}, "ground_state": {"method": "r²SCAN", "program": "our DFT code", "energy_above_hull_meV_per_atom": 41, "magnetic_order": "ferromagnetic"}, "run_times": {"this_property": ["Our DFT code, r²SCAN single point with Bader charges (10 atoms, 768 k-points, spin-polarised): 1.7 min on 16 vCPUs (AMD EPYC)."]}}